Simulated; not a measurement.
{"formula": "HfNbIr2", "space_group": "P4/mmm", "property": "orbital make-up of the electronic states", "method": {"name": "r²SCAN, with Löwdin's projections of the states", "program": "our DFT code", "known_error": "In our tests on 61 crystals, our DFT code and VASP agreed within 0.05 eV on a centre and 1 point on a share nine times in ten, but another choice of orbitals often changes a share by 10 to 60% of itself, and typically moves a centre by 0.1 eV, or by 0.3 for an early metal's d and 0.7 for a metal's p."}, "notes": ["Our DFT code projects the states on free atoms' orbitals, made orthogonal by Löwdin's method, and our own script averages over energy, so counts and shares are approximate.", "A shell's centre is the mean energy of the middle 80% of its filled states, over all its element's atoms, and its marks are the means around their 10% and 90% points. Its count includes its share of the bonds, so a formally empty shell has one too.", "Energies are from the Fermi level, and states are counted down to −12 eV, or −17 for Hf 5d and Nb 4d. A shell may have gaps between its marks, so its centre is a mean and needn't be a level. Weight in a distant band can pull a mark far out, and the centre too.", "Densities of states are of both spins, and are converged to about 5%, except beside narrow peaks and in dips. Those at the Fermi level are averaged over about 0.1 eV, so beside a steep edge they take in its tail.", "The rest of the states lies in shells that aren't named, such as most elements' outer s, or in no orbital, as between the atoms. Most metals' empty p shells aren't projected on, so their neighbours' counts and shares take in part of that weight.", "These states are calculated without spin–orbit coupling, which would split Hf 5d and Ir 5d."], "structure": {"cell": {"a": 2.972, "c": 7.492}, "sites": [["Hf", "1a", 0, 0, 0], ["Nb", "1b", 0, 0, 0.5], ["Ir", "2h", 0.5, 0.5, 0.2498]], "relaxed_in": "r²SCAN", "starting_structure": "a calculated one from the Alexandria database"}, "values": {"filled_shells": {"Hf 5d": {"electrons_per_atom": 3.0, "centre_eV": -3.42, "lower_mark_eV": -5.8, "upper_mark_eV": -0.6}, "Nb 4d": {"electrons_per_atom": 4.2, "centre_eV": -2.79, "lower_mark_eV": -5.4, "upper_mark_eV": -0.4}, "Ir 5d": {"electrons_per_atom": 7.9, "centre_eV": -3.4, "lower_mark_eV": -5.2, "upper_mark_eV": -1.5}}, "states_at_the_fermi_level_per_eV_per_atom": 0.75, "mean_states_per_eV_per_atom_in_ranges_from_the_fermi_level": {"−1.5 to 0 eV": 0.68, "−0.3 to 0 eV": 0.68, "0 to 0.3 eV": 0.69, "0 to 1.5 eV": 0.75}, "shares_at_the_fermi_level_percent": {"Nb 4d": 33, "Hf 5d": 27, "Ir 5d": 25, "the rest": 14}, "states_at_the_fermi_level_per_eV_per_atom_of_its_element": {"Hf 5d": 0.82, "Nb 4d": 1.01, "Ir 5d": 0.38}}, "ground_state": {"method": "r²SCAN", "program": "our DFT code", "energy_above_hull_meV_per_atom": 94, "magnetic_order": "none"}, "notes_on_the_results": {"notes": ["Within 1.5 eV of the Fermi level the density of states, per eV and atom and averaged over about 0.1 eV, is highest (0.99) at the upper end of that range. Within 1.5 eV of the Fermi level it is lowest (0.61) at −0.25 eV."]}, "run_times": {"this_property": ["Our DFT code, r²SCAN single point with density of states (4 atoms, 720 k-points, 4,356-point k-mesh for the density of states): 49 s on 4 vCPUs (Intel Xeon)."]}}